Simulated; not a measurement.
{"material": "amorphous La₄₀Hf₃₃Al₂₇ oxide", "family": "amorphous high-κ oxides", "design": {"base": "La", "second": "Hf", "second_percent": 33, "third": "Al", "third_percent": 27, "fourth": null, "fourth_percent": 0, "nitrogen": 0}, "nominal_atomic_percent": {"Al": 10.13, "Hf": 12.38, "La": 15.01, "O": 62.48}, "method": "One cell of this glass, which learned potentials quenched from the melt and DFT then relaxed. One cell's values scatter about the glass's. Springs kept the hot anions from pairing. So fast a quench leaves more disorder than a real glass has, and the composition may really crystallise or unmix. VASP then calculated the cells in r²SCAN+rVV10 at one k-point, without spin. A cell counts as relaxed if no force is over 0.15 eV/Å. A learned potential proposes how the ions follow a strain or a field, and directions in which it slides are pinned. That can leave one cell's modulus a fifth too high. The moduli are Voigt's averages, an upper bound. Neighbours are counted within 1.32 times the cation's usual distance to its three nearest anions, and their means are over the cations. The mean bond length averages each kind of bond's median. The formation energy is from the elements' crystals and molecules, whose runs had their own cutoff and k-meshes, with no correction. The electrons' responses are plain r²SCAN's. The spectrum is of independent electrons on a finer mesh, with the empty bands raised by HSE06's shift. Tauc's line is fitted where α is 30,000 to 200,000 per cm, and no gap is given where it ends well below the cells' lowest transitions. The index is at 633 nm, from ε∞ in a finite field, with that spectrum's dispersion.", "check_against_measurements": {"summary": "Against measurements on dense films and bulk glasses of oxides and oxynitrides, this method's mean error, and its root-mean-square error in a change, were: density 1% low and 5% (45 cases); Young's modulus 18% low and 21% (29 cases); index 1% high and 3% (34 cases); dielectric constant κ 3% low and 37% (76 cases); Tauc gap 13% low and 23% (31 cases, and 1 with no value). Over amorphous materials of all sorts, they were 1% high and 2% for 50 bond lengths, and 1% high and 13% for 53 coordination numbers. No formation energy or thermal conductivity was compared.", "properties": {"density": {"bar": "met", "least_change_taken_as_resolved": "12%"}, "Young's modulus": {"bar": "missed, with an error in a change of 21% (23% among films), against a bar of 11% and 64% for predicting no change", "least_change_taken_as_resolved": "26%"}, "refractive index": {"bar": "missed, with an error in a change of 4.1% among films, against a bar of 3.5% and 19% for predicting no change", "least_change_taken_as_resolved": "7%"}, "dielectric constant κ": {"bar": "missed, with an error in a change of 37% (45% among films), against a bar of 15% and 90% for predicting no change", "least_change_taken_as_resolved": "57%"}, "Tauc gap": {"bar": "missed, with an error in a change of 23%, against a bar of 9% and 39% for predicting no change", "least_change_taken_as_resolved": "26%"}, "mean bond length": {"bar": "missed, with an error in a change of 2.7% among films, against a bar of 2% and 22% for predicting no change", "least_change_taken_as_resolved": "4%"}, "mean coordination number": {"bar": "missed, with an error in a change of 13% (15% among films), against a bar of 10% and 69% for predicting no change", "least_change_taken_as_resolved": "17%"}}}, "known_limit": "In the comparison with measurements, five of nine films with much La or Zr had a calculated κ of 1.6 to 1.8 times the measured one, though two of LaLuO₃ had a third too little. So a rise in κ that comes from adding either may not be real.", "atoms_in_the_cell": {"Al": 10, "Hf": 12, "La": 14, "O": 60}, "density_g_per_cm3": 6.761, "youngs_modulus_gpa": 118.647, "mean_coordination": 6.194, "mean_bond_length_angstrom": 2.238, "formation_energy_ev_per_atom": -3.629, "bulk_modulus_gpa": 104.913, "shear_modulus_gpa": 45.233, "failures": [], "structure_from_the_learned_potential": {"cubic_cell_side_angstrom": 10.95, "positions_angstrom": {"Al": [[2.107, 0.007, 4.412], [8.854, 0.048, 3.882], [0.737, 8.537, 1.068], [7.81, 0.378, 6.236], [0.487, 0.872, 10.03], [0.756, 0.726, 1.878], [9.445, 2.327, 2.127], [4.946, 0.453, 4.692], [6.846, 6.691, 3.153], [2.097, 0.299, 7.045]], "Hf": [[4.029, 8.798, 2.373], [9.879, 5.644, 2.245], [0.62, 4.038, 10.943], [9.143, 9.816, 0.712], [7.96, 0.926, 9.326], [3.938, 5.624, 9.411], [9.372, 5.728, 5.75], [3.761, 3.056, 6.089], [1.357, 5.703, 7.429], [4.251, 5.976, 4.875], [3.732, 7.983, 7.246], [5.216, 0.274, 7.855]], "La": [[6.027, 0.6, 1.383], [2.721, 9.508, 9.949], [10.516, 9.545, 7.286], [6.983, 3.433, 4.17], [1.159, 7.671, 4.272], [3.564, 4.881, 1.866], [9.479, 6.794, 9.506], [6.311, 8.017, 10.703], [6.979, 4.177, 0.286], [7.143, 8.253, 6.685], [3.705, 2.372, 9.953], [0.814, 3.361, 4.066], [6.79, 4.471, 7.809], [10.678, 2.663, 7.604]], "O": [[4.872, 9.233, 8.387], [2.455, 8.396, 1.068], [8.55, 8.002, 0.431], [7.874, 6.768, 4.648], [3.282, 0.536, 8.497], [0.181, 8.726, 10.367], [9.545, 3.758, 3.129], [2.584, 6.69, 5.985], [0.914, 2.531, 9.641], [0.868, 10.723, 5.629], [9.806, 4.916, 0.358], [9.747, 0.429, 10.289], [8.179, 10.324, 2.411], [0.723, 0.337, 8.346], [8.065, 2.925, 9.356], [10.913, 2.243, 1.108], [2.52, 7.012, 8.697], [1.831, 1.244, 3.194], [10.856, 7.093, 6.664], [2.46, 9.455, 3.61], [4.881, 10.541, 3.184], [5.913, 7.931, 2.328], [0.292, 5.054, 9.031], [8.267, 6.264, 7.336], [1.897, 2.158, 6.453], [5.134, 6.618, 8.145], [5.196, 4.071, 9.5], [2.269, 9.353, 7.358], [3.303, 6.922, 3.267], [5.58, 5.417, 3.4], [8.732, 8.65, 8.339], [4.981, 7.731, 5.635], [2.982, 4.302, 4.495], [10.137, 1.084, 3.196], [5.276, 4.567, 5.928], [1.72, 0.432, 0.263], [7.342, 5.95, 9.886], [6.038, 10.771, 5.897], [8.393, 3.989, 5.947], [4.843, 2.873, 1.079], [7.191, 10.685, 7.896], [7.435, 10.432, 10.78], [7.877, 5.739, 2.102], [7.785, 2.287, 1.627], [4.972, 2.206, 4.521], [0.039, 10.027, 1.781], [8.782, 9.984, 5.424], [7.848, 1.301, 4.684], [0.002, 7.347, 2.08], [1.082, 4.6, 1.962], [9.029, 1.117, 7.381], [5.092, 2.236, 7.319], [4.638, 9.667, 0.576], [3.434, 0.293, 5.625], [10.641, 5.858, 4.14], [0.195, 4.471, 6.251], [2.609, 4.475, 10.657], [5.818, 1.1, 9.659], [2.967, 4.433, 7.679], [4.623, 6.318, 0.204]]}}, "structure_relaxed_by_dft": {"cubic_cell_side_angstrom": 10.93, "positions_angstrom": {"Al": [[2.095, 0.004, 4.393], [8.846, 0.041, 3.884], [0.73, 8.525, 1.065], [7.79, 0.367, 6.228], [0.485, 0.874, 10.014], [0.762, 0.734, 1.874], [9.427, 2.313, 2.138], [4.935, 0.448, 4.681], [6.844, 6.672, 3.13], [2.087, 0.297, 7.02]], "Hf": [[4.024, 8.772, 2.351], [9.887, 5.627, 2.236], [0.605, 4.034, 10.909], [9.118, 9.798, 0.714], [7.939, 0.92, 9.31], [3.931, 5.614, 9.408], [9.368, 5.719, 5.754], [3.755, 3.061, 6.075], [1.365, 5.702, 7.426], [4.259, 5.974, 4.847], [3.733, 7.96, 7.229], [5.203, 0.268, 7.838]], "La": [[5.981, 0.616, 1.38], [2.703, 9.482, 9.917], [10.485, 9.536, 7.309], [6.983, 3.442, 4.163], [1.169, 7.66, 4.275], [3.558, 4.856, 1.86], [9.466, 6.788, 9.494], [6.3, 8.023, 10.639], [6.98, 4.179, 0.296], [7.122, 8.245, 6.656], [3.694, 2.364, 9.92], [0.81, 3.352, 4.091], [6.773, 4.481, 7.798], [10.61, 2.682, 7.606]], "O": [[4.869, 9.21, 8.388], [2.442, 8.354, 1.048], [8.522, 7.979, 0.448], [7.852, 6.732, 4.642], [3.27, 0.546, 8.462], [0.171, 8.707, 10.337], [9.528, 3.746, 3.136], [2.6, 6.655, 5.983], [0.9, 2.528, 9.614], [0.861, 10.671, 5.61], [9.764, 4.899, 0.345], [9.73, 0.419, 10.258], [8.173, 10.309, 2.413], [0.732, 0.334, 8.335], [8.074, 2.921, 9.315], [10.878, 2.23, 1.095], [2.521, 7.003, 8.69], [1.845, 1.256, 3.183], [10.849, 7.09, 6.668], [2.443, 9.441, 3.569], [4.871, 10.51, 3.178], [5.907, 7.918, 2.33], [0.291, 5.051, 9.023], [8.267, 6.271, 7.324], [1.881, 2.152, 6.406], [5.137, 6.61, 8.13], [5.192, 4.067, 9.484], [2.274, 9.334, 7.343], [3.296, 6.911, 3.258], [5.578, 5.392, 3.371], [8.678, 8.652, 8.364], [4.972, 7.731, 5.611], [2.977, 4.299, 4.484], [10.136, 1.082, 3.212], [5.272, 4.567, 5.913], [1.733, 0.447, 0.262], [7.33, 5.943, 9.855], [6.019, 10.739, 5.891], [8.41, 3.969, 5.963], [4.842, 2.88, 1.088], [7.177, 10.663, 7.878], [7.414, 10.418, 10.769], [7.872, 5.697, 2.104], [7.762, 2.286, 1.648], [4.977, 2.198, 4.508], [0.037, 10.025, 1.76], [8.762, 9.946, 5.423], [7.832, 1.29, 4.677], [10.917, 7.352, 2.088], [1.048, 4.6, 1.949], [9.022, 1.092, 7.364], [5.083, 2.234, 7.303], [4.615, 9.653, 0.562], [3.423, 0.276, 5.608], [10.632, 5.849, 4.138], [0.202, 4.467, 6.247], [2.598, 4.47, 10.628], [5.802, 1.102, 9.645], [2.967, 4.411, 7.675], [4.625, 6.306, 0.215]]}}, "run_times": ["melt and quench on the learned potential PET-MAD-S 1.6 (with VASP's single points, to correct its pressure), 6 runs (96 to 101 atoms): 4,398 to 8,342 s each on 4 vCPUs (AMD EPYC, Intel Xeon).", "r²SCAN+rVV10 relaxation in VASP, 6 runs (96 to 101 atoms): 394 to 8,516 s each on 16 vCPUs (AMD EPYC, Intel Xeon).", "r²SCAN response to a field in VASP, 4 runs (96 to 101 atoms): 1,276 to 2,380 s each on 16 vCPUs (AMD EPYC, Intel Xeon).", "r²SCAN+rVV10 force constants in VASP, 4 runs (96 to 101 atoms): 820 to 1,933 s each on 16 vCPUs (AMD EPYC, Intel Xeon).", "r²SCAN+rVV10 elastic constants in VASP, 6 runs (96 to 101 atoms): 1,399 to 3,289 s each on 16 vCPUs (AMD EPYC, Intel Xeon).", "HSE06 levels in VASP, 4 runs (96 to 101 atoms): 340 to 584 s each on 16 vCPUs (AMD EPYC, Intel Xeon).", "r²SCAN optical spectrum in VASP, 4 runs (96 to 101 atoms): 788 to 1,396 s each on 16 vCPUs (AMD EPYC, Intel Xeon)."]}